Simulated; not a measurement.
{"formula": "InAlP2", "space_group": "I-42d", "property": "point defect", "of": {"defect": "O on P's site"}, "method": {"name": "HSE06 supercell at one k-point, with the atoms held where r²SCAN left them after a search in PBEsol, and corrected for its size", "program": "VASP 6.6.1, with our DFT code for the band gap and the permittivities, and pydefect 0.10.1 for the correction", "known_error": "Twenty donors' levels were 0.13 eV from measured ones on average, but the eight deeper than 0.1 eV were 0.3 off and the worst 1.2."}, "notes": ["Charges from +1 to −3 were calculated, in a supercell of 48 atoms whose images lie 10.6 Å apart. There, at one mean-value k-point, away from Γ, VASP relaxed 17 defect structures with PBEsol, and then, with r²SCAN, the best at each charge that the defect held. A relaxation stops, often at its first step in the second functional, once it is predicted to gain under 4 meV more in the first or 8 meV in the second, and that gain is counted. One that runs out of steps may have up to 50 meV left. The size correction (after Kumagai and Oba) uses a static permittivity of 10.9 to 11.1 by axis.", "Only the nearest neighbours are listed, so longer bonds may be left out.", "The remaining notes are on the crystal's structure and ground state.", "The gap in r²SCAN is typically 20 to 30% too narrow, by our tests."], "structure": {"cell": {"a": 5.691, "c": 11.327}, "sites": [["In", "4a", 0, 0, 0], ["Al", "4b", 0, 0, 0.5], ["P", "8d", 0.2773, 0.25, 0.125]], "relaxed_in": "r²SCAN", "starting_structure": "a calculated one from the Alexandria database"}, "values": {"host_band_gap_eV": 2.36, "stable_charges": [1, -1], "transition_levels": [{"charges": "+1/-1", "above_valence_band_eV": 1.29, "below_conduction_band_eV": 1.07}]}, "ground_state": {"method": "r²SCAN", "program": "our DFT code", "energy_above_hull_meV_per_atom": 0, "magnetic_order": "none"}, "notes_on_the_results": {"notes": ["VASP then ran HSE06 on four of the defect's structures and on the perfect cell, with the atoms held. Those are the states that were stable in r²SCAN or might become so, and the hybrid hasn't tested any other charge. The valence-band top is the perfect cell's highest level, moved by r²SCAN's step from its k-point to the true top, and the gap of 2.4 eV is HSE06's by our DFT code.", "As the Fermi level rises through the gap, the defect's charge goes from +1 to −1. (+1/−1) lies 1.29 eV above the valence-band top and 1.07 eV below the conduction-band bottom. It takes more than one electron at once (negative U), and there the charge 0 lies 0.15 eV higher.", "Counting from the valence-band top, the study from r²SCAN's energies, in the same gap, has (+1/−1) at 1.24 eV.", "At a charge of +1, it has 2 Al at 1.83 Å, where P had 2 Al at 2.37 Å and 2 In at 2.55 Å (of which 2 In are now 2.96 to 3.08 Å away), and lies 0.4 Å off the site. At a charge of −1, it has 2 Al at 1.76 Å, where P had 2 Al at 2.37 Å and 2 In at 2.55 Å (of which 2 In are now 2.85 to 3.01 Å away), and lies 0.9 Å off the site."]}, "run_times": {"this_property": ["Our DFT code, r²SCAN single point (8 atoms, 75 k-points): 5 s on 4 vCPUs (AMD EPYC).", "Our DFT code, HSE06 single point with band energies (8 atoms, 75 k-points, bands at 3 k-points): 38 s on 16 vCPUs (AMD EPYC).", "Our DFT code, r²SCAN single point with band energies (8 atoms, 5×5×5 k-mesh, bands at 4 k-points): 6 s on 4 vCPUs (AMD EPYC).", "Our DFT code, r²SCAN DFPT Γ-point phonons, permittivity and Born charges with their ground state (8 atoms, 75 k-points, 7×7×7 k-mesh for the density and further k-points of its own for the field's response): 26 s on 16 vCPUs (AMD EPYC).", "pydefect, finite-size charge corrections, 21 runs: 1 to 3 s each on 4 vCPUs, summing to 41 s.", "Its runs, timed or not, include those on the perfect crystal, and the semilocal search for the defect's structures."]}}